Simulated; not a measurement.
{"formula": "Rb2NbSBr5", "space_group": "I4mm", "property": "band gap", "method": {"name": "HSE06, without phonons or spin–orbit coupling, but for the values that name the coupling", "program": "dft", "known_error": "We have no test on such crystals, and in our tests on other compounds of early transition metals HSE06 was usually wider than the measured gap, mostly an edge of absorption, by 0.4 to 1.0 eV."}, "notes": ["Coordinates of k are in the reciprocal axes of the conventional cell."], "structure": {"cell": {"a": 7.296, "c": 10.536}, "sites": [["Rb", "4b", 0, 0.5, 0], ["Nb", "2a", 0, 0, 0.2231], ["S", "2a", 0, 0, 0.0156], ["Br", "2a", 0, 0, 0.4885], ["Br", "8c", 0.2474, 0.2474, 0.2516]], "relaxed_in": "r²SCAN+rVV10", "starting_structure": "a calculated one from the Alexandria database"}, "values": {"band_gap_eV": 2.18, "gap_type": "indirect, but nearly direct", "valence_top_at": "Γ", "conduction_bottom_at": "zone-boundary point k = (0, 0, 1)", "least_direct_gap_eV": 2.2, "least_direct_gap_at": "Γ", "band_gap_with_spin_orbit_eV": 2.09}, "ground_state": {"method": "r²SCAN+rVV10", "program": "dft", "energy_above_hull_meV_per_atom": 0, "band_gap_eV": 1.42, "magnetic_order": "none"}, "notes_on_the_results": {"notes": ["The gap with spin–orbit coupling is HSE06's, less the 0.09 eV that the coupling takes from the gap in r²SCAN on this structure."]}, "run_times": {"this_property": ["HSE06 single point with band energies (9 atoms, 75 k-points, bands at 5 k-points): 18 s on 16 vCPUs (AMD EPYC).", "r²SCAN single point, 2 runs (9 atoms): 7 s (5×5×5 k-mesh) and 11 s (75 k-points) on 4 vCPUs.", "r²SCAN single point with band energies, 2 runs (9 atoms, 75 k-points): 11 s (bands at 43 k-points) and 15 s (bands at 11 k-points) on 4 vCPUs.", "r²SCAN+SOC single point with band energies (9 atoms, 75 k-points, with a search for the band edges over many further k-points): 22 s on 16 vCPUs (AMD EPYC).", "Together these used 14 vCPU-minutes.", "Of these, the runs added for a study of the band edges with spin–orbit coupling (methods run: r²SCAN, r²SCAN+SOC) used 8.8 vCPU-minutes.", "A calculation may also rest on runs that weren't added for it."]}}